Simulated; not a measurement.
{"formula": "CdF2", "space_group": "Fm-3m", "property": "relaxed structure and ground state", "method": {"name": "r²SCAN", "program": "dft", "in_general": "The crystal is relaxed with density functional theory in a plane-wave PAW code, using r²SCAN, a meta-GGA functional, with spin. DFT starts from a learned potential's guess (PET-MAD or PET-OMat) where that lies near the starting structure, and from the starting structure too where the guess goes far. A few collinear magnetic orders are tried wherever a moment survives, and the relaxation keeps the starting symmetry unless such an order lowers it. All this is at 0 K, for perfectly ordered crystals, without zero-point energy, spin–orbit coupling, a Hubbard U or long-range dispersion forces."}, "structure": {"cell": {"a": 5.388}, "sites": [["Cd", "4a", 0, 0, 0], ["F", "8c", 0.25, 0.25, 0.25]], "relaxed_in": "r²SCAN", "starting_structure": "a measured one from the Crystallography Open Database", "before_relaxation": {"space_group": "Fm-3m", "cell": {"a": 5.388}, "sites": [["Cd", "4a", 0, 0, 0], ["F", "8c", 0.25, 0.25, 0.25]]}}, "values": {"volume_Å3_per_atom": 13.04, "density_g_per_cm3": 6.39, "formation_energy_eV_per_atom": -2.495, "cohesive_energy_eV_per_atom": 3.44, "band_gap_eV": 3.79, "least_direct_gap_eV": 4.31, "magnetic_order": "none"}, "measured": ["Measured at an unlisted temperature: a = 5.388 Å (Wyckoff, Crystal Structures, volume 1, 1963; COD 9009006). The relaxed volume is the same."], "notes_on_the_results": {"notes": ["Relaxed CdF₂: space group Fm-3m, 3 atoms in the primitive cell, 13.04 Å³ per atom, 6.39 g/cm³", "Neighbours: Cd has 8 F at 2.33 Å [CdF₈ cube]. F has 4 Cd at 2.33 Å. The shortest Cd–Cd distance is 3.81 Å.", "Formation energy: −2.495 eV per atom, from hcp Cd (space group P6_3/mmc) and F₂ molecules.", "Magnetism: no moments survive from a start with parallel spins.", "Band gap (r²SCAN): 3.79 eV, indirect, from W to Γ. The least direct gap is 4.31 eV, at Γ."]}, "run_times": {"this_calculation": ["r²SCAN single point, 2 runs (3 atoms): 2 s (6×6×6 k-mesh, spin-polarised) and 4 s (1,024 k-points) on 4 vCPUs (Intel Xeon).", "r²SCAN relaxation (3 atoms, 6×6×6 k-mesh, 3 steps): 2 s on 4 vCPUs (Intel Xeon).", "r²SCAN single point with band energies, 2 runs (3 atoms, 6×6×6 k-mesh): 1 s (bands at 15 k-points) and 4 s (bands at 68 k-points) on 4 vCPUs (Intel Xeon).", "Together these used 52 vCPU-seconds."]}}